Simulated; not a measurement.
{"series": "Ga vacancy at the dislocations of GaSb", "what_changes": "the dislocation", "about": "These values are gathered from the members' own records, and the series may have further members that aren't given here. A pair of members is compared in the methods that have both. The methods disagree on it if two put it in opposite orders, each by more than any stated margin, and it's otherwise too close to tell if one is within that margin. Signs are counted likewise. A percentage is null where the mean size is within the margin. Agreement between methods doesn't show that they're right.", "quantities": [{"quantity": "the binding energy at the best place found, with the Fermi level at mid-gap unless a note says otherwise, in eV (positive for attraction)", "methods_and_checks": ["Plane-wave PAW DFT, on periodic arrays of dislocations 1 to 4 nm apart. r²SCAN relaxed the structures, and the other methods are single points. This kind of calculation missed its small check against measurements. In Si, r²SCAN binds neutral O 44% and neutral B 90% more strongly than measured, and neutral Au 53% more weakly, though measurements average over sites. A weaker check of sites, mostly against images of nitride alloys, passed with 9 of 10: in eight cases in GaN, AlN and diamond (four from one experiment) r²SCAN puts the solute on the observed side of the core, as its size alone would, and in GaN it picks the dislocation that gathers more Al, but not the one that gathers more Mg. Binding energies in other hosts, and the charge levels, are unchecked."], "members": [{"member": "90° Shockley partial (Ga core; double period)", "note": "Its charge is +1 at the core and −3 in the perfect crystal. Its record lists doubts.", "r²SCAN": 0.97, "HSE06": 1.13, "dielectric-dependent r²SCAN hybrid": 0.99}, {"member": "90° Shockley partial (Sb core; double period)", "note": "Its charge is −3 at the core and −3 in the perfect crystal. In r²SCAN the clean cell would itself take up charge at that Fermi level, so the neutral line isn't the true reference there. Its record lists other doubts."}, {"member": "30° Shockley partial (Ga core)", "note": "Its charge is −1 at the core and −3 in the perfect crystal. Its record lists doubts.", "r²SCAN": 0.98, "HSE06": 1.1, "dielectric-dependent r²SCAN hybrid": 1.03}, {"member": "30° Shockley partial (Sb core)", "note": "Its charge is −2 at the core and −3 in the perfect crystal. Its record lists doubts.", "r²SCAN": 0.99, "HSE06": 1.0, "dielectric-dependent r²SCAN hybrid": 1.02}]}]}